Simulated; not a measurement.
{"formula": "AgTaTeO6", "space_group": "P-31c", "property": "elastic stiffness", "method": {"name": "r²SCAN, from the stresses under strains of about 1% with the atoms relaxed, at 0 K", "program": "dft", "known_error": "In our tests of r²SCAN on semiconductors and insulators without moments, the bulk modulus was typically 6% from the measured one (167 crystals), and the shear modulus 4%, mostly too high (57)."}, "notes": ["The constants are the independent ones, in Voigt's notation, with x along a and y in the plane of a and b.", "The first three moduli are a polycrystal's, as Hill's means of Reuss's and Voigt's bounds, and they give the sound speeds and the Debye temperature. The hydrostatic bulk modulus is a single crystal's, in the limit of zero pressure. The minimum conductivity is Cahill's estimate of what vibrations alone would carry in the same solid fully disordered, at high temperature, and isn't the crystal's.", "An elastically stable crystal can still have unstable vibrations.", "The values leave out spin–orbit coupling.", "The remaining notes are on the crystal's structure and ground state.", "r²SCAN puts Cu's and Ag's filled d levels too high, so such a compound's gap is typically 0.8 to 1.5 eV too narrow, and can close."], "caution": "Some of these results are doubtful; see the notes after them.", "structure": {"cell": {"a": 5.292, "c": 10.195}, "sites": [["Ag", "2b", 0, 0, 0], ["Ta", "2c", "1/3", "2/3", 0.25], ["Te", "2d", "2/3", "1/3", 0.25], ["O", "12i", 0.0089, 0.3876, 0.6446]], "relaxed_in": "r²SCAN", "starting_structure": "a calculated one from the Alexandria database"}, "values": {"bulk_modulus_GPa": 81.2, "shear_modulus_GPa": 24.1, "young_modulus_GPa": 65.7, "poisson_ratio": 0.37, "elastically_stable": true, "elastic_constants_GPa": {"C11": 222, "C12": 145, "C13": 36.4, "C33": 61.5, "C44": 9.7, "C15": 1.2}, "density_g_per_cm3": 6.88, "hydrostatic_bulk_modulus_GPa": 57.8, "bulk_modulus_bounds_GPa": [57.8, 104], "shear_modulus_bounds_GPa": [17.2, 30.9], "universal_anisotropy_index": 4.8, "bulk_over_shear_modulus": 3.37, "young_moduli_along_x_y_z_GPa": [125, 125, 54.3], "linear_compressibilities_along_x_y_z_per_TPa": [1.26, 1.26, 14.8], "longitudinal_sound_speed_km_per_s": 4.06, "transverse_sound_speed_km_per_s": 1.87, "mean_sound_speed_km_per_s": 2.11, "debye_temperature_K": 262, "minimum_lattice_thermal_conductivity_W_per_m_K": 0.76}, "ground_state": {"method": "r²SCAN", "program": "dft", "energy_above_hull_meV_per_atom": 36, "magnetic_order": "none"}, "notes_on_the_results": {"notes": ["The crystal is so anisotropic that its polycrystal's moduli are only a rough guide."]}, "run_times": {"this_property": ["r²SCAN relaxation in a fixed cell for the elastic constants, 5 runs (18 atoms, 75 k-points): from 8 s (1 step) to 17 s (6 steps) on 16 vCPUs (AMD EPYC), summing to 63 s."]}}